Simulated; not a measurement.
{"formula": "Hf2Ir3Si", "space_group": "R-3m", "property": "plasma frequency and Fermi velocity", "method": {"name": "r²SCAN", "program": "The DFT code and BoltzTraP2 26.3.1", "known_error": "In our tests on 28 metals, its plasma frequencies missed the measured ones by 13% in the median and were mostly too high, most of all in the magnets Fe and FeSn, at 1.7 and 2.6 times the measured."}, "notes": ["BoltzTraP2 interpolated the bands from 1652 irreducible k-points. The sums over the Fermi surface are at 300 K, without spin–orbit coupling. The plasma frequency is Drude's, unscreened. All electrons are taken to have one mean free path λ, which isn't calculated. Correlations that make electrons heavier are left out."], "structure": {"cell": {"a": 5.331, "c": 11.657}, "sites": [["Hf", "6c", 0, 0, 0.3725], ["Ir", "9d", 0.5, 0, 0.5], ["Si", "3a", 0, 0, 0]], "relaxed_in": "r²SCAN", "starting_structure": "a calculated one from the Alexandria database"}, "values": {"plasma_frequency_eV": 4.54, "rms_fermi_velocity_1e5_m_per_s": 5.35, "resistivity_times_mean_free_path_1e-16_ohm_m2": 13.3, "lowest_plasma_frequency_eV": 3.86, "highest_plasma_frequency_eV": 5.65, "resistivity_times_mean_free_path_along_best_axis_1e-16_ohm_m2": 9.19, "resistivity_times_mean_free_path_along_worst_axis_1e-16_ohm_m2": 17.1}, "ground_state": {"method": "r²SCAN", "program": "dft", "energy_above_hull_meV_per_atom": 65, "magnetic_order": "none"}, "notes_on_the_results": {"notes": ["The plasma frequency is 3.86 eV in the ab plane and 5.65 along c, with a root mean square of 4.54. On their own k-mesh, these sums have 0.44 states per eV and atom at the Fermi level.", "The resistivity times λ is 17.1 × 10⁻¹⁶ Ω m² in the ab plane and 9.19 along c, with a harmonic mean of 13.3."]}, "run_times": {"this_property": ["r²SCAN single point with band energies, 5 runs (6 atoms, 8×8×8 k-mesh): from 13 s (bands at 88 k-points) to 31 s (bands at 320 k-points) on 4 vCPUs (AMD EPYC), summing to 1.9 min.", "r²SCAN single point with band energies, 2 runs (6 atoms, 8×8×8 k-mesh): 8 s (bands at 595 k-points) and 19 s (bands at 1,652 k-points) on 16 vCPUs (AMD EPYC).", "BoltzTraP2, band interpolation and Boltzmann transport, 4 runs (6 atoms): from 3 s (3 bands, 88 irreducible k-points) to 17 s (4 bands, 1,652 irreducible k-points) on 4 vCPUs (AMD EPYC), summing to 29 s.", "Together these used 17 vCPU-minutes."]}}